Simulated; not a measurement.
{"formula": "LaPd2AsP", "space_group": "P4/nmm", "property": "plasma frequency and Fermi velocity", "method": {"name": "r²SCAN", "program": "The DFT code and BoltzTraP2 26.3.1", "known_error": "In our tests on 28 metals, its plasma frequencies missed the measured ones by 13% in the median and were mostly too high, most of all in the magnets Fe and FeSn, at 1.7 and 2.6 times the measured."}, "notes": ["BoltzTraP2 interpolated the bands from 1771 irreducible k-points. The sums over the Fermi surface are at 300 K, without spin–orbit coupling. The plasma frequency is Drude's, unscreened. All electrons are taken to have one mean free path λ, which isn't calculated. Correlations that make electrons heavier are left out."], "structure": {"origin_choice": 2, "cell": {"a": 4.392, "c": 9.754}, "sites": [["La", "2c", 0.25, 0.25, 0.2448], ["Pd", "2a", 0.75, 0.25, 0], ["Pd", "2c", 0.25, 0.25, 0.6285], ["As", "2b", 0.75, 0.25, 0.5], ["P", "2c", 0.25, 0.25, 0.8726]], "relaxed_in": "r²SCAN", "starting_structure": "a calculated one from the Open Quantum Materials Database"}, "values": {"plasma_frequency_eV": 3.95, "rms_fermi_velocity_1e5_m_per_s": 5.89, "resistivity_times_mean_free_path_1e-16_ohm_m2": 19.4, "lowest_plasma_frequency_eV": 2.86, "highest_plasma_frequency_eV": 4.4, "resistivity_times_mean_free_path_along_best_axis_1e-16_ohm_m2": 15.2, "resistivity_times_mean_free_path_along_worst_axis_1e-16_ohm_m2": 43.5}, "ground_state": {"method": "r²SCAN", "program": "dft", "energy_above_hull_meV_per_atom": 32, "magnetic_order": "none"}, "notes_on_the_results": {"notes": ["The plasma frequency is 4.40 eV in the ab plane and 2.86 along c, with a root mean square of 3.95. On their own k-mesh, these sums have 0.32 states per eV and atom at the Fermi level.", "The resistivity times λ is 15.2 × 10⁻¹⁶ Ω m² in the ab plane and 43.5 along c, with a harmonic mean of 19.4."]}, "run_times": {"this_property": ["r²SCAN single point with band energies (10 atoms, 256 k-points, bands at 50 k-points): 15 s on 4 vCPUs (AMD EPYC).", "r²SCAN single point with band energies, 9 runs (10 atoms, 256 k-points): from 13 s (bands at 288 k-points) to 25 s (bands at 885 k-points) on 16 vCPUs (AMD EPYC), summing to 2.5 min.", "BoltzTraP2, band interpolation and Boltzmann transport, 5 runs (10 atoms, 7 bands): from 4 s (50 irreducible k-points) to 26 s (1,771 irreducible k-points) on 4 vCPUs (AMD EPYC), summing to 45 s.", "Together these used 44 vCPU-minutes."]}}